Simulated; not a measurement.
{"formula": "TiOBr", "space_group": "Pmmn", "property": "the band gap in LAK, TASK, mTASK or HLE17, semilocal stand-ins for a hybrid", "method": {"name": "a meta-GGA made for gaps, starting from the crystal as relaxed in r²SCAN+U+rVV10 (U = 1.4 eV on Ti)", "program": "VASP 6.6.1", "settings": {"functional": "TASK"}, "run_in": "TASK", "in_general": "Each meta-GGA is self-consistent on the ground state's structure and magnetic order, without spin–orbit coupling. Against measured gaps, our mean signed errors for s–p semiconductors and for insulators over 4.5 eV were: TASK +0.1 and −0.5 eV, mTASK +0.4 and +0.5, LAK −0.2 and −2.4, HLE17 −0.3 and −1.7, and r²SCAN −0.6 and −2.5. All were low for oxides with empty d shells, and TASK averaged −0.7 in oxides and fluorides. VASP gives the levels, and our own scripts find the band edges. Any check in GPAW calls Libxc through a wrapper of our own for LAK and HLE17, and makes some of its PAW files afresh."}, "structure": {"origin_choice": 2, "cell": {"a": 3.522, "b": 3.777, "c": 8.505}, "sites": [["Ti", "2a", 0.25, 0.25, 0.1106], ["O", "2b", 0.25, 0.75, 0.0495], ["Br", "2b", 0.25, 0.75, 0.6706]], "relaxed_in": "r²SCAN+U+rVV10 (U = 1.4 eV on Ti)", "starting_structure": "a measured one from the Crystallography Open Database"}, "values": {"band_gap_in_TASK_in_eV": 0.28, "excess_of_the_least_direct_gap_over_the_band_gap_in_TASK_in_eV": 0.07}, "notes_on_the_results": {"notes": ["Band gap in TASK, by VASP, on the structure and in the magnetic order that r²SCAN+U+rVV10 gave: 0.28 eV, indirect. The least direct gap is 0.35 eV. That is in the zone of the magnetic cell, which is twice as large as the crystal's primitive cell and folds its bands. It has no U, but was started by a run in r²SCAN with one, in the ground state's filling of the d orbitals, and kept that filling.", "Band gap in r²SCAN+U+rVV10 itself, by our DFT code in the ground state: 1.30 eV, indirect.", "Moments within atomic spheres in TASK: Ti 0.70 μB (r²SCAN+U+rVV10 has 0.68)."]}, "run_times": {"this_calculation": ["VASP, TASK ground state and band-edge search, including its r²SCAN+U start (12 atoms, 40 k-points, spin-polarised): 37 min on 16 vCPUs (AMD EPYC)."]}}